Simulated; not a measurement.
{"reaction": "[AlH2(NEtMe)]2 → 2 AlH2(NEtMe)", "what": "Splitting the dimer of (ethylmethylamido)dihydridoaluminium, in the gas", "ligands": {"NEtMe": "ethylmethylamido"}, "about": "Each species is calculated as one uncharged molecule in vacuum, in its lowest form found, whatever its form in a real solid, liquid or vapour. Molecules are chosen to fill series, and some have never been made.", "series": ["Splitting the dimer of MH2(NEtMe), in the gas", "Splitting the dimer of Al(NEtMe)Z2, in the gas", "Splitting the dimer of AlH2Z, in the gas"], "method": {"program": "The DFT code, in Gaussian basis sets, with all electrons and scalar relativity (X2C).", "structures": "Shapes, conformers and spins were searched with the learned potential OrbMol-v2. The lowest few of each spin were then relaxed in PBE0-D3(BJ), which also gave the harmonic vibrations. That used x2c-TZVPPall on C and H, and the energies' basis on other atoms.", "energies": "Single points on those structures, each with a search for lower electronic states, in x2c-TZVPPall (quadruple zeta from K on) with added diffuse functions, and with no counterpoise correction. Open shells are unrestricted, and so is a singlet where that lowers it. Each species has the spin that is lowest in ωB97M-V, which is the main method. ωB97M(2) is a double hybrid.", "CCSD(T)": "On restricted Hartree–Fock orbitals, in x2c-TZVPPall, plus MP2's change on going to x2c-QZVPPall with added diffuse functions. Hf to Hg instead have cc-pwCVTZ-PP and cc-pwCVQZ-PP, with core potentials. The valence is correlated, with any shells just under it, and the rest is frozen. It isn't extrapolated to a complete basis.", "thermal_terms": "An ideal gas at 1 bar, of rigid rotors with PBE0-D3(BJ)'s unscaled harmonic vibrations. The entropy of modes under about 100 cm⁻¹ is damped by Grimme's formula. Only one conformer counts, so entropies and free energies of floppy molecules are rough. All the methods share these terms, and the spin–orbit shift.", "charges_and_bond_orders": "Intrinsic charges and spin populations come from the DFT code's own form of intrinsic atomic orbitals, and bond orders are Wiberg–Mayer indices in similar orbitals.", "spin_orbit_coupling": "Only degenerate radicals' first-order lowering is counted, from their PBE0 orbitals, or for a free atom from the DFT code's built-in PBE atom."}, "check_against_measurements": "This reaction counts as unchecked, as the check had too few cases like it. On 20 measured enthalpies of splitting dimers (halides of Li, Na, K, Al, Ga, In, Sn and Fe, and Al2Me6), ωB97M-V is off by a mean of 5 kJ/mol (3.1%), and passes the marks that were set beforehand.", "check_of_the_search": "Of 139 random reactions that were searched again, with 2.5 times the effort and other random starts, 0 of 263 species and 2 of 32 saddles came out over 4 kJ/mol lower. The largest fall in a barrier was 41 kJ/mol (13%). The reaction enthalpies moved by a mean of 0.1 kJ/mol (0.04%). That leaves out 1 whose repeat hadn't ended.", "products_less_reactants": {"enthalpy_at_298_K_kJ_per_mol": {"ωB97M-V": 233.2, "PBE0-D3(BJ)": 234.4, "r²SCAN-D4": 231.5, "ωB97M(2)": 229.8, "CCSD(T)": 231.1}, "agreement": "The 5 values agree on its sign. They span 5 kJ/mol, or 2% of ωB97M-V's.", "its_parts_kJ_per_mol": {"ωB97M-V electronic energy": 242.0, "spin–orbit shift": 0.0, "PBE0-D3(BJ) zero-point energy": -11.5, "heating to 298 K": 2.8}, "PBE0-D3(BJ)_entropy_at_298_K_J_per_mol_K": 219, "ωB97M-V_Gibbs_energy_at_1_bar_kJ_per_mol": {"298 K": 168, "500 K": 123, "700 K": 79}, "D3(BJ)_dispersion's_part_of_PBE0's_value_kJ_per_mol": 28.4}, "ceilings_on_the_rate": {"method": "A rough ceiling, as no path was searched: the equilibrium constant, times the rate at which the two products would rejoin if every collision of hard spheres 5 Å across did so, and at most kT/h. A barrier to rejoining, a change of spin or the need to line up makes the real rate lower, perhaps by powers of ten. It's the forward rate alone, in the high-pressure limit, so a small molecule at a reactor's pressure can be far slower, and a surface far faster. The rates aren't checked against measurements, and an error of 10 kJ/mol changes one 8-fold at 300 °C. The methods share their entropies, whose error can be tenfold too, and isn't in the spread.", "200 °C": {"log10_of_the_rate_per_s": {"ωB97M-V": -4.8, "PBE0-D3(BJ)": -4.9, "r²SCAN-D4": -4.6, "ωB97M(2)": -4.4, "CCSD(T)": -4.6}, "spread_across_methods_in_powers_of_ten": 0.5, "in_ωB97M-V": {"set_by": "the products' parting", "ΔH_kJ_per_mol": 231, "log10_of_the_prefactor_of_exp(−ΔH/RT)_per_s": 20.8}}, "300 °C": {"log10_of_the_rate_per_s": {"ωB97M-V": -0.3, "PBE0-D3(BJ)": -0.4, "r²SCAN-D4": -0.2, "ωB97M(2)": 0.0, "CCSD(T)": -0.1}, "spread_across_methods_in_powers_of_ten": 0.4, "in_ωB97M-V": {"set_by": "the products' parting", "ΔH_kJ_per_mol": 230, "log10_of_the_prefactor_of_exp(−ΔH/RT)_per_s": 20.6}}, "400 °C": {"log10_of_the_rate_per_s": {"ωB97M-V": 2.8, "PBE0-D3(BJ)": 2.7, "r²SCAN-D4": 2.9, "ωB97M(2)": 3.1, "CCSD(T)": 3.0}, "spread_across_methods_in_powers_of_ten": 0.4, "in_ωB97M-V": {"set_by": "the products' parting", "ΔH_kJ_per_mol": 229, "log10_of_the_prefactor_of_exp(−ΔH/RT)_per_s": 20.5}}}, "species": [{"species": "[AlH2(NEtMe)]2", "name": "(ethylmethylamido)dihydridoaluminium dimer", "formula": "C6H20Al2N2", "spin": "singlet", "starts_relaxed": {"by the learned potential": 64, "by DFT, until clearly higher": 3}, "in_PBE0-D3(BJ)": {"bonds_to_the_centre": [{"ligand": "H", "count": 4, "distances_Å": {"Al–H": 1.593}, "bond_order": 0.9, "relaxed_force_constant_N_per_m": 201, "ligand's_intrinsic_charge_e": -0.24}, {"ligand": "NEtMe", "count": 2, "binds": "bridging", "distances_Å": {"Al–N": [1.961, 1.963]}, "sum_of_those_bonds'_orders": 1.03, "ligand's_intrinsic_charge_e": -0.27}], "angles_degrees": {"H–Al–H": [122], "H–Al–N": [109, 111], "N–Al–N": [89]}, "distance_between_the_centres_Å": 2.763, "bond_order_between_the_centres": 0.06, "centre's_charge_e": {"intrinsic": 0.75, "Bader": 2.33}, "dipole_moment_D": 0.62, "highest_filled_level_eV": -7.42, "orbital_gap_eV": 7.22, "zero_point_energy_kJ_per_mol": 664.2, "entropy_at_298_K_J_per_mol_K": 490, "strongest_harmonic_infrared_bands_[cm⁻¹,km/mol]": [[737, 1214], [882, 140], [1180, 104], [1877, 723], [3124, 94]], "atoms_Å": "Al 0.000 0.000 0.000; H 0.696 -0.194 -1.420; H -1.570 -0.165 0.211; C 2.858 -2.661 1.761; C 1.866 -2.077 0.774; N 0.996 -1.031 1.341; C 0.116 -1.572 2.385; H 3.499 -1.880 2.178; H 2.366 -3.180 2.584; H 3.503 -3.383 1.257; H 1.239 -2.878 0.361; H 2.406 -1.636 -0.066; H -0.604 -0.817 2.702; H -0.451 -2.430 2.007; H 0.674 -1.885 3.270; Al 1.932 0.606 1.881; H 3.358 0.653 1.172; H 1.742 0.891 3.436; C 0.339 3.182 -1.148; C 1.290 2.599 -0.121; N 0.658 1.657 0.820; C -0.341 2.327 1.663; H -0.137 2.390 -1.732; H -0.442 3.790 -0.691; H 0.888 3.820 -1.843; H 1.762 3.410 0.449; H 2.094 2.065 -0.631; H -0.706 1.645 2.432; H 0.098 3.192 2.171; H -1.206 2.663 1.086"}}, {"species": "AlH2(NEtMe)", "name": "(ethylmethylamido)dihydridoaluminium", "formula": "C3H10AlN", "spin": "singlet", "starts_relaxed": {"by the learned potential": 32, "by DFT, until clearly higher": 2}, "in_PBE0-D3(BJ)": {"bonds_to_the_centre": [{"ligand": "H", "count": 2, "distances_Å": {"Al–H": 1.583}, "bond_order": 0.92, "relaxed_force_constant_N_per_m": 212, "ligand's_intrinsic_charge_e": -0.23}, {"ligand": "NEtMe", "count": 1, "distances_Å": {"Al–N": 1.771}, "bond_order": 0.99, "relaxed_force_constant_N_per_m": 388, "ligand's_intrinsic_charge_e": -0.35}], "angles_degrees": {"H–Al–H": [125], "H–Al–N": [117, 118]}, "centre's_charge_e": {"intrinsic": 0.81, "Bader": 2.27}, "dipole_moment_D": 1.05, "highest_filled_level_eV": -6.46, "orbital_gap_eV": 5.6, "zero_point_energy_kJ_per_mol": 326.3, "entropy_at_298_K_J_per_mol_K": 354, "strongest_harmonic_infrared_bands_[cm⁻¹,km/mol]": [[584, 174], [767, 247], [1223, 84], [1928, 345], [2991, 85]], "atoms_Å": "Al 0.000 0.000 0.000; H -0.167 0.924 -1.274; H 1.365 -0.283 0.749; C -2.145 -1.111 3.015; C -1.432 -1.663 1.791; N -1.454 -0.785 0.638; C -2.763 -0.628 0.046; H -1.699 -0.163 3.324; H -2.069 -1.812 3.849; H -3.206 -0.939 2.826; H -0.389 -1.867 2.050; H -1.879 -2.632 1.520; H -3.475 -0.137 0.719; H -2.699 -0.021 -0.859; H -3.191 -1.600 -0.233"}}], "notes_on_the_results": {"remarks": ["The dimer is bridged by 2 NEtMe."]}, "run_times": ["search over shapes, conformers and spins, with the learned potential OrbMol-v2, 2 runs (15 to 30 atoms): 93 to 246 s each on 4 vCPUs (AMD EPYC, Intel Xeon).", "PBE0-D3(BJ) relaxations and vibrations, in the DFT code (30 atoms): 263 s on 16 vCPUs (AMD EPYC).", "single points in four functionals, with PBE0's charges and bond orders, in the DFT code (30 atoms): 127 s on 16 vCPUs (AMD EPYC).", "PBE0-D3(BJ) relaxations and vibrations, in the DFT code (15 atoms): 117 s on 4 vCPUs (AMD EPYC).", "single points in four functionals, with PBE0's charges and bond orders, in the DFT code (15 atoms): 94 s on 4 vCPUs (AMD EPYC).", "CCSD(T) in a triple-zeta basis, and MP2 in a quadruple-zeta one, in the DFT code (30 atoms): 31 s on one H200.", "CCSD(T) in a triple-zeta basis, and MP2 in a quadruple-zeta one, in the DFT code (15 atoms): 42 s on 16 vCPUs (AMD EPYC)."]}